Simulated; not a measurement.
{"subject": "A step of wet etching: the Ti–O bond of Ti(OH)₃–OTi(OH)₃, attacked in water by HF, with 4 further water molecules", "context": "The cluster is a free molecule that stands for one site of TiO₂, with no lattice to hold it. A metal starts with at most four neighbours here, fewer than it has in many solids, and so may react far more easily than its film. Its levels include its uptake of water, which is taken to be fast, so they aren't like for like with a nonmetal's. It can take up only the case's own few waters, which it shares with any second metal, so it may still have too few. The etchant is met in dilute HF. Clusters and etchants are crossed systematically, so this needn't be a workable etch, and one step's rate isn't a film's etch rate.", "cluster_smiles": "[OH][Ti]([OH])([OH])[O:2][Ti:1]([OH])([OH])[OH]", "etchant_smiles": "[FH:3]", "numbered_atoms": "1 is the centre, 2 leaves it, and 3 or an atom like it attacks. Protons on N, O, S and halogens are free to move, so the names are of the starting forms.", "total_charge": 0, "method": {"search": "A learned potential (OrbMol-v2), with a correction for the solvent that we fitted to DFT, searched at random for the complexes, intermediates and saddles, with protons passing directly or by way of the other molecules. It kept only paths on which the named etchant breaks the named bond, though a water may bind the centre too, and which leave the cluster's other bonds whole. So an attack by another of the molecules, on another bond or on a capping group may be faster. It also left out structures with a further bridge to a metal, which can be much lower. Most of that search ran on a quicker network that we taught to copy the potential, which then refined the lowest. A second search tried more of the waters on each metal, and other ways of sharing them and their protons, at the minima and saddles of the likelier paths, and a third did so again at those that then seemed to decide the barrier. DFT converged those that seemed clearly lower, and ωB97M-V chose among them. B3LYP-D4 binds each of a metal's ligands about 10 kJ/mol more weakly than ωB97M-V. That, and its liking for H₃O⁺, were then allowed for in choosing those forms, the paths and the side wells. All structures are closed shells, so no path by way of radicals, or of the solid's own electrons and holes, was searched.", "structures_and_vibrations": "B3LYP-D4 in PySCF, in a C-PCM continuum of water with SMD's radii (but at least 2 Å for metals), then converged the lowest candidates, followed each saddle downhill to both its ends by relaxations in short steps, and gave the vibrations, by differences of its forces. Its basis is def2-SVP on H to F, and def2-TZVP on heavier atoms without the main groups' f functions, with diffuse functions on N, chalcogens and halogens. Every structure, vibration and energy here is from DFT or beyond. ", "energies": "Final energies are single points by PySCF, in the def2-TZVPD basis with density fitting, in SMD's continuum of water at 25 °C, with SMD18's radii for Br and I and at least 2 Å for each metal. Elements past Kr have def2's scalar-relativistic core potentials, and there is no other relativity, no spin–orbit coupling and no counterpoise correction. The second continuum is C-PCM, with 1.2 times the van der Waals radii (1.32 Å for H, and at least 2.4 Å for metals) and no surface tensions. The values in a vacuum are on the same structures. There most ions with two or more negative charges don't bind their last electrons, which only the basis holds in. CCSD(T) is a composite estimate of its basis limit in a vacuum, with ωB97M-V's solvation energy added: Hartree–Fock in quadruple zeta, MP2's correlation extrapolated from triple and quadruple zeta (both by PySCF), and Psi4's DLPNO-CCSD(T) less its local MP2 in triple zeta, with its normal cut-offs, but for a tight one on pairs and looser ones on triples. The bases are jun-cc-pV(n+d)Z for H, B to F and Al to Cl, cc-pwCVnZ for the d block, and aug-cc-pwCVnZ less its highest diffuse shell for the heavier p block, with core potentials from Cu on. The d block's outer cores and the heavier p block's d shells are correlated, and other cores are frozen. On 14 small reactions of ours, the local approximation was 0.014 eV (0.6% of their mean size) from canonical CCSD(T) on average, and at most 0.04 eV (3%), and bound every complex a little too weakly.", "charges_and_bond_orders": "Charges, Wiberg's bond orders (both in intrinsic atomic orbitals) and frontier levels are ωB97M-V's in SMD. Atoms are numbered by their lines in that point's own structure, and angles are in degrees.", "free_energies": "A free energy adds to each method's energy the zero-point and thermal terms of a rigid rotor and harmonic oscillator, with Grimme's free-rotor entropy for soft modes, at 1 mol/L. Each state is the lowest arrangement that was found for it, with no symmetry number or entropy of conformers, so values are for one bond. Changes of conformer and of hydrogen bonds, the moves of protons away from an intermediate's centre or within the reactants' and products' complexes, and a metal's uptake of water are all taken to be fast.", "barriers_and_rates": "The barrier is the largest rise in free energy along the path, from the separate reactants, their complex, or any intermediate that is reached before that rise's top. B3LYP-D4, with estimated thermal terms, judges which minima off the path are so reached. But where such a minimum seemed deep enough to raise the barrier, and its way in lay within about 30 kJ/mol of that top, ωB97M-V at 25 °C settles it for all methods. Every method's barrier is along the path that is lowest by ωB97M-V, which needn't be its own lowest. Rates are Eyring's, with no tunnelling or recrossing. The continuum is that of pure water at 25 °C at every temperature, which is a rough stand-in for a hot or concentrated bath, and its own entropy is counted in the energy. Bringing molecules together costs a gas's entropy here, so a barrier from the separate reactants probably grows too fast with temperature, by roughly 15 kJ/mol in 100 K, and these rates give no reliable activation energy."}, "known_errors": "These calculations missed their check against measurements, in every method. On 31 measured rates of molecules in water, ωB97M-V's barriers are 13 kJ/mol (17%) off on average, which is over a hundredfold in rate. It orders 49 of 53 clearly different pairs of molecules' rates rightly, but its differences are about as far off as the measured ones are large. Against 19 etch rates of Si, Ge and their compounds, each taken as one site's barrier, it's 27 kJ/mol (30%) off, and orders only 16 of 21 clear pairs rightly, so it doesn't predict selectivities. Its 22 activation energies are 30 kJ/mol (51%) too low on average. No molecule tested an oxidation, fluoride's attack on Si, or any bond of Si or Ge but Si–O, and nothing tested HfO₂, ZrO₂, a low-k film or any III–V compound but AlN. For metals, ωB97M-V's barriers are 15 kJ/mol (29%) too low on average for eight exchanges on dissolved Al and Ga. Against nine etch rates of metals' oxides they are 44 (54%) too low, and order only 8 of 14 clear pairs rightly. In our own tests, three new searches in place of the one, with an earlier and less thorough way of following them up, moved 102 barriers by 4 kJ/mol (6%) on average, 13 of them by over 10, and by at most 26. Converging and vibrating the structures again in a triple-zeta basis on every atom moved 21 smaller cases' barriers by 1.2 kJ/mol (1.4%) on average, and by at most 4. The forces leave out the grid's response. Adding it, on a finer grid, moved 34 structures' free energies by 0.3 kJ/mol on average (0.4% of a typical barrier), and by at most 3.", "separate_reactants": {"about": "The zero of every level is the cluster alone at 1 mol/L, and the etchant together with its waters at 1 mol/L, each in the continuum. Its metal has taken up no more water there, so the other levels include any that it then binds.", "cluster": {"centre": "Ti6", "centre's_charge": 1.53, "centre's_neighbours": [{"atoms": "Ti6–O5", "group": "O(Ti), which leaves", "length_ang": 1.803, "bond_order": 0.99, "charge": -0.75, "hydrogen_bonds_accepted": 0}, {"atoms": "Ti6–O7", "group": "OH", "length_ang": 1.813, "bond_order": 0.99, "charge": -0.79, "hydrogen_bonds_accepted": 0, "angle_from_the_leaving_atom": 113}, {"atoms": "Ti6–O8", "group": "OH", "length_ang": 1.843, "bond_order": 0.87, "charge": -0.8, "hydrogen_bonds_accepted": 1, "angle_from_the_leaving_atom": 102}, {"atoms": "Ti6–O9", "group": "OH", "length_ang": 1.822, "bond_order": 0.96, "charge": -0.8, "hydrogen_bonds_accepted": 0, "angle_from_the_leaving_atom": 112}], "highest_filled_eV": -11.124, "lowest_empty_eV": 0.459}, "etchant_with_its_waters": {"molecules": "HF + 4 H₂O", "highest_filled_eV": -11.544, "imaginary_modes_counted_as_real_per_cm": ["13i"]}}, "mechanism": "binding first: the metal takes a new group, beside its waters or in place of one, and the bond breaks afterwards", "lowest_path_found": [{"point": "the reactants' complex", "molecules": "Ti₂H₁₃O₁₀⁺ + F⁻ + H₂O", "free_energy_at_25_C_kJ_per_mol": {"ωB97M-V": -4.5, "PBE0-D3(BJ)": 9.4, "r²SCAN-D4": -11.4, "LC-ωPBE-D3(BJ)": 2.7, "ωB97M-V in C-PCM": -7.0}, "energy_without_thermal_terms_by_ωB97M-V_kJ_per_mol": -98.3, "centre": "Ti6", "centre's_charge": 1.51, "centre's_neighbours": [{"atoms": "Ti6–O5", "group": "O(Ti), which leaves", "length_ang": 1.869, "bond_order": 0.77, "charge": -0.7, "hydrogen_bonds_accepted": 0}, {"atoms": "Ti6–O7", "group": "OH", "length_ang": 1.914, "bond_order": 0.72, "charge": -0.82, "hydrogen_bonds_accepted": 1, "angle_from_the_leaving_atom": 88}, {"atoms": "Ti6–O8", "group": "OH", "length_ang": 1.838, "bond_order": 0.96, "charge": -0.8, "hydrogen_bonds_accepted": 0, "angle_from_the_leaving_atom": 131}, {"atoms": "Ti6–O9", "group": "OH", "length_ang": 1.79, "bond_order": 1.1, "charge": -0.78, "hydrogen_bonds_accepted": 0, "angle_from_the_leaving_atom": 118}, {"atoms": "Ti6–O14", "group": "OH₂", "length_ang": 2.238, "bond_order": 0.26, "charge": -0.74, "hydrogen_bonds_accepted": 0, "angle_from_the_leaving_atom": 79}]}, {"point": "saddle 1", "what": "Between the two ends of its descents, Ti6–F10 forms.", "unstable_mode_per_cm": "100i", "that_mode_mostly_changes": ["Ti6–F10"], "free_energy_at_25_C_kJ_per_mol": {"ωB97M-V": 6.2, "PBE0-D3(BJ)": 26.7, "r²SCAN-D4": 2.2, "LC-ωPBE-D3(BJ)": 15.8, "ωB97M-V in C-PCM": 5.7}, "energy_without_thermal_terms_by_ωB97M-V_kJ_per_mol": -82.8, "centre": "Ti6", "centre's_charge": 1.5, "centre's_neighbours": [{"atoms": "Ti6–O5", "group": "O(Ti), which leaves", "length_ang": 1.896, "bond_order": 0.7, "charge": -0.69, "hydrogen_bonds_accepted": 0}, {"atoms": "Ti6–O7", "group": "OH", "length_ang": 1.845, "bond_order": 0.93, "charge": -0.83, "hydrogen_bonds_accepted": 0, "angle_from_the_leaving_atom": 138}, {"atoms": "Ti6–O8", "group": "OH", "length_ang": 1.837, "bond_order": 0.96, "charge": -0.79, "hydrogen_bonds_accepted": 0, "angle_from_the_leaving_atom": 110}, {"atoms": "Ti6–O9", "group": "OH", "length_ang": 1.848, "bond_order": 0.94, "charge": -0.8, "hydrogen_bonds_accepted": 0, "angle_from_the_leaving_atom": 94}, {"atoms": "Ti6–F10", "group": "F", "length_ang": 2.814, "bond_order": 0.07, "charge": -0.68, "hydrogen_bonds_accepted": 3, "angle_from_the_leaving_atom": 77}, {"atoms": "Ti6–O11", "group": "OH₂", "length_ang": 2.289, "bond_order": 0.23, "charge": -0.75, "hydrogen_bonds_accepted": 0, "angle_from_the_leaving_atom": 81}]}, {"point": "intermediate 1", "what": "an intermediate with the bond whole, and a new group other than water on the metal", "molecules": "Ti₂H₁₃O₁₀F + H₂O", "free_energy_at_25_C_kJ_per_mol": {"ωB97M-V": -47.7, "PBE0-D3(BJ)": -22.6, "r²SCAN-D4": -48.6, "LC-ωPBE-D3(BJ)": -35.4, "ωB97M-V in C-PCM": -58.5}, "energy_without_thermal_terms_by_ωB97M-V_kJ_per_mol": -136.2, "centre": "Ti6", "centre's_charge": 1.49, "centre's_neighbours": [{"atoms": "Ti6–O5", "group": "O(Ti), which leaves", "length_ang": 1.756, "bond_order": 1.24, "charge": -0.71, "hydrogen_bonds_accepted": 0}, {"atoms": "Ti6–O7", "group": "OH", "length_ang": 1.923, "bond_order": 0.69, "charge": -0.84, "hydrogen_bonds_accepted": 1, "angle_from_the_leaving_atom": 97}, {"atoms": "Ti6–O8", "group": "OH", "length_ang": 1.888, "bond_order": 0.8, "charge": -0.8, "hydrogen_bonds_accepted": 1, "angle_from_the_leaving_atom": 98}, {"atoms": "Ti6–F10", "group": "F", "length_ang": 1.878, "bond_order": 0.63, "charge": -0.59, "hydrogen_bonds_accepted": 0, "angle_from_the_leaving_atom": 101}, {"atoms": "Ti6–O12", "group": "OH₂", "length_ang": 2.229, "bond_order": 0.27, "charge": -0.74, "hydrogen_bonds_accepted": 0, "angle_from_the_leaving_atom": 90}, {"atoms": "Ti6–O13", "group": "OH₂", "length_ang": 2.295, "bond_order": 0.21, "charge": -0.73, "hydrogen_bonds_accepted": 0, "angle_from_the_leaving_atom": 173}]}, {"point": "saddle 2", "what": "Between the two ends of its descents, Ti6–O5 breaks.", "unstable_mode_per_cm": "60i", "that_mode_mostly_changes": ["O5–Ti6"], "free_energy_at_25_C_kJ_per_mol": {"ωB97M-V": -5.8, "PBE0-D3(BJ)": 19.7, "r²SCAN-D4": 0.3, "LC-ωPBE-D3(BJ)": -2.8, "ωB97M-V in C-PCM": -6.6}, "energy_without_thermal_terms_by_ωB97M-V_kJ_per_mol": -100.6, "centre": "Ti6", "centre's_charge": 1.43, "centre's_neighbours": [{"atoms": "Ti6–O5", "group": "O(Ti), which leaves", "length_ang": 2.892, "bond_order": 0.06, "charge": -0.7, "hydrogen_bonds_accepted": 1}, {"atoms": "Ti6–O7", "group": "OH₂", "length_ang": 2.165, "bond_order": 0.3, "charge": -0.73, "hydrogen_bonds_accepted": 0, "angle_from_the_leaving_atom": 59}, {"atoms": "Ti6–O8", "group": "O", "length_ang": 1.644, "bond_order": 1.93, "charge": -0.69, "hydrogen_bonds_accepted": 0, "angle_from_the_leaving_atom": 159}, {"atoms": "Ti6–O9", "group": "OH", "length_ang": 1.905, "bond_order": 0.72, "charge": -0.82, "hydrogen_bonds_accepted": 1, "angle_from_the_leaving_atom": 92}, {"atoms": "Ti6–F10", "group": "F", "length_ang": 1.894, "bond_order": 0.57, "charge": -0.58, "hydrogen_bonds_accepted": 1, "angle_from_the_leaving_atom": 77}, {"atoms": "Ti6–O12", "group": "OH₂", "length_ang": 2.107, "bond_order": 0.35, "charge": -0.73, "hydrogen_bonds_accepted": 0, "angle_from_the_leaving_atom": 74}]}, {"point": "the products' complex", "molecules": "TiH₇O₅F + TiH₆O₅ + H₂O", "free_energy_at_25_C_kJ_per_mol": {"ωB97M-V": -11.6, "PBE0-D3(BJ)": 11.6, "r²SCAN-D4": -5.9, "LC-ωPBE-D3(BJ)": -3.2, "ωB97M-V in C-PCM": -12.3}, "energy_without_thermal_terms_by_ωB97M-V_kJ_per_mol": -90.7, "centre": "Ti6", "centre's_charge": 1.44, "centre's_neighbours": [{"atoms": "Ti6–O5", "group": "OH(Ti), which leaves", "length_ang": 4.208, "bond_order": 0, "charge": -0.81, "hydrogen_bonds_accepted": 1}, {"atoms": "Ti6–O7", "group": "O", "length_ang": 1.67, "bond_order": 1.74, "charge": -0.71, "hydrogen_bonds_accepted": 1}, {"atoms": "Ti6–O8", "group": "OH₂", "length_ang": 2.173, "bond_order": 0.3, "charge": -0.75, "hydrogen_bonds_accepted": 0}, {"atoms": "Ti6–O9", "group": "OH", "length_ang": 1.877, "bond_order": 0.85, "charge": -0.85, "hydrogen_bonds_accepted": 0}, {"atoms": "Ti6–F10", "group": "F", "length_ang": 1.896, "bond_order": 0.58, "charge": -0.58, "hydrogen_bonds_accepted": 1}, {"atoms": "Ti6–O12", "group": "OH₂", "length_ang": 2.481, "bond_order": 0.13, "charge": -0.76, "hydrogen_bonds_accepted": 0}, {"atoms": "Ti6–O14", "group": "OH₂", "length_ang": 2.149, "bond_order": 0.31, "charge": -0.73, "hydrogen_bonds_accepted": 0}]}], "barrier": {"at_25_C_kJ_per_mol": {"ωB97M-V": 41.9, "PBE0-D3(BJ)": 42.3, "r²SCAN-D4": 48.9, "LC-ωPBE-D3(BJ)": 32.6, "ωB97M-V in C-PCM": 51.9}, "range_over_the_methods_kJ_per_mol": 19.3, "that_range_as_percent_of_ωB97M-V's_barrier": 46, "by_ωB97M-V_it_runs": "from intermediate 1 to saddle 2", "its_parts_by_ωB97M-V_kJ_per_mol": {"energy_in_a_vacuum": 39.2, "the_continuum": -3.7, "zero_point_energy": 4.8, "thermal_enthalpy": -2.9, "minus_T_times_entropy": 4.5}, "the_same_rise_by_the_structures'_B3LYP-D4_kJ_per_mol": 26.8}, "rates": [{"celsius": 25, "barrier_by_ωB97M-V_kJ_per_mol": 41.9, "log10_of_the_rate_per_second_with_1_mol_per_L_of_etchant": {"ωB97M-V": 5.4, "PBE0-D3(BJ)": 5.4, "r²SCAN-D4": 4.2, "LC-ωPBE-D3(BJ)": 7.1, "ωB97M-V in C-PCM": 3.7}}, {"celsius": 80, "barrier_by_ωB97M-V_kJ_per_mol": 42.9, "log10_of_the_rate_per_second_with_1_mol_per_L_of_etchant": {"ωB97M-V": 6.5, "PBE0-D3(BJ)": 6.5, "r²SCAN-D4": 5.5, "LC-ωPBE-D3(BJ)": 7.9, "ωB97M-V in C-PCM": 5.0}}], "ways_into_side_wells": [{"from": "intermediate 1", "to": "an intermediate with the bond whole, and a new group other than water on the metal", "point": "saddle 3", "what": "Between the two ends of its descents, H28 moves from O14 to O5.", "unstable_mode_per_cm": "803i", "that_mode_mostly_changes": ["O5–H28", "O14–H28"], "free_energy_at_25_C_kJ_per_mol": {"ωB97M-V": 2.9, "PBE0-D3(BJ)": 8.4, "r²SCAN-D4": -8.0, "LC-ωPBE-D3(BJ)": 3.5, "ωB97M-V in C-PCM": 4.3}, "energy_without_thermal_terms_by_ωB97M-V_kJ_per_mol": -80.7, "centre": "Ti6", "centre's_charge": 1.45, "centre's_neighbours": [{"atoms": "Ti6–O5", "group": "O(Ti), which leaves", "length_ang": 2.014, "bond_order": 0.48, "charge": -0.8, "hydrogen_bonds_accepted": 1}, {"atoms": "Ti6–O7", "group": "OH", "length_ang": 1.923, "bond_order": 0.7, "charge": -0.84, "hydrogen_bonds_accepted": 1, "angle_from_the_leaving_atom": 90}, {"atoms": "Ti6–O8", "group": "O", "length_ang": 1.663, "bond_order": 1.77, "charge": -0.72, "hydrogen_bonds_accepted": 1, "angle_from_the_leaving_atom": 106}, {"atoms": "Ti6–O9", "group": "OH₂", "length_ang": 2.162, "bond_order": 0.3, "charge": -0.72, "hydrogen_bonds_accepted": 0, "angle_from_the_leaving_atom": 79}, {"atoms": "Ti6–F10", "group": "F", "length_ang": 1.874, "bond_order": 0.63, "charge": -0.6, "hydrogen_bonds_accepted": 0, "angle_from_the_leaving_atom": 145}], "other_changing_bonds": [{"atoms": "O5–H28", "length_ang": 1.222, "bond_order": 0.4}, {"atoms": "O14–H28", "length_ang": 1.2, "bond_order": 0.42}]}], "net_reaction": {"about": "That bond's reaction with the neutral reagent, between separate molecules in the continuum with no explicit water, each at 1 mol/L but for water, which is pure. Against eight measured equilibria, ωB97M-V's net reactions are 28 kJ/mol (109%) too favourable for the four in which HF replaces a borate's OH, and 6 (47%) off on average for the rest. Against the NBS tables (Wagman et al., J. Phys. Chem. Ref. Data 11, Suppl. 2, 1982), ωB97M-V in SMD hydrates a lone HF 14 kJ/mol (43%) too weakly, and a water 4 kJ/mol (16%) too strongly, which by itself makes the side with HF too high.", "smiles": "F + [OH][Ti]([OH])([OH])[O][Ti]([OH])([OH])[OH] >> [OH][Ti]([OH])([OH])[F] + [OH][Ti]([OH])([OH])[OH]", "free_energy_at_25_C_kJ_per_mol": {"ωB97M-V": -37.7, "PBE0-D3(BJ)": -33.2, "r²SCAN-D4": -36.6, "LC-ωPBE-D3(BJ)": -39.4, "CCSD(T)": -19.1, "ωB97M-V in C-PCM": -35.1}, "energy_without_thermal_terms_by_ωB97M-V_kJ_per_mol": -18.0}, "other_saddles_or_held_points": {"about": "These are the structures' own B3LYP-D4 energies, with no thermal terms, above the reactants' complex. None is on the paths above.", "list": [{"between": ["the products' complex", "an intermediate with the bond whole, and a new group other than water on the metal"], "is_a_saddle": true, "energy_kJ_per_mol": 5.1, "changing_bonds_ang": ["O–Ti 2.83"]}, {"between": ["the reactants' complex", "an intermediate with the bond whole, and a new group other than water on the metal"], "is_a_saddle": true, "energy_kJ_per_mol": 19.1, "changing_bonds_ang": ["Ti–F 2.50"]}, {"between": ["intermediate 1", "an intermediate with the bond whole, and a new group other than water on the metal"], "is_a_saddle": true, "energy_kJ_per_mol": 19.9, "changing_bonds_ang": ["Ti–F 2.25", "F–H 1.13", "O–H 1.22", "O–H 1.03", "O–H 1.54"]}, {"between": ["the reactants' complex", "an intermediate with the bond whole, and a new group other than water on the metal"], "is_a_saddle": true, "energy_kJ_per_mol": 53.2, "changing_bonds_ang": ["O–H 1.30", "Ti–F 2.53", "F–H 1.07"]}]}, "starts_in_the_search": 10199, "series": ["M(OH)₃–OM(OH)₃, in which what changes is the element M", "Ti(OH)₃–OTi(OH)₃ with each etchant"], "structures_ang": {"the separate cluster": ["O -1.790 0.089 1.139", "Ti -1.067 1.429 0.166", "O -0.587 2.858 1.194", "O -2.197 2.038 -1.131", "O 0.405 0.627 -0.563", "Ti 1.207 -0.985 -0.468", "O 2.856 -0.917 0.282", "O 0.030 -1.947 0.574", "O 1.415 -1.752 -2.107", "H -1.312 -0.775 1.121", "H -0.229 2.789 2.094", "H -2.827 1.477 -1.610", "H 3.134 -0.312 0.989", "H 0.258 -2.747 1.076", "H 0.703 -1.872 -2.757"], "the reactants' complex": ["O -1.065 0.653 2.077", "Ti 0.280 1.150 0.883", "O 1.660 1.564 2.590", "O 1.202 -0.738 1.258", "O -0.516 0.660 -0.627", "Ti -0.421 -0.477 -2.107", "O 1.345 0.192 -2.420", "O -1.087 -0.293 -3.810", "O -0.087 -2.209 -1.799", "F -0.046 -2.816 0.669", "O -2.361 -1.574 1.060", "O 0.107 2.980 0.803", "O 2.168 1.276 -0.211", "O -2.546 -0.779 -1.475", "H -0.944 0.741 3.035", "H 1.875 0.795 3.143", "H 2.086 -0.836 0.874", "H 1.912 -0.228 -3.085", "H -1.406 0.547 -4.177", "H -0.047 -2.530 -0.837", "H 0.688 -1.595 1.035", "H -2.006 -0.765 1.499", "H -1.552 -2.135 0.953", "H 1.411 2.275 3.203", "H 0.464 3.613 1.444", "H 1.990 0.885 -1.128", "H 2.475 2.185 -0.352", "H -2.564 -1.082 -0.516", "H -3.015 -1.459 -1.983"], "saddle 1": ["O -0.647 -0.746 1.483", "Ti -0.779 1.154 0.510", "O 0.896 1.456 1.837", "O -2.454 0.649 -0.185", "O 0.176 0.544 -0.836", "Ti 0.624 -0.786 -2.111", "O 0.776 -2.624 -2.177", "O 0.178 -0.202 -3.795", "O 2.417 -0.336 -2.147", "F 1.117 -2.057 0.351", "O -1.603 -1.252 -1.870", "O 2.769 -0.330 1.342", "O -0.750 2.978 0.211", "O -1.891 1.596 2.410", "H 0.068 -1.340 1.049", "H 1.281 2.343 1.765", "H 1.649 0.802 1.680", "H 0.939 -2.930 -1.258", "H -1.333 1.729 3.193", "H 3.085 -0.987 -2.414", "H -1.780 -2.146 -1.540", "H -0.749 -0.306 -4.068", "H -0.478 -0.745 2.437", "H 3.336 -0.002 0.627", "H 2.207 -1.041 0.920", "H -1.152 3.606 0.830", "H -3.274 0.653 0.332", "H -2.066 -0.625 -1.250", "H -2.561 0.944 2.674"], "intermediate 1": ["O -3.341 0.857 1.359", "Ti -2.047 0.178 0.217", "O -3.174 -0.046 -1.227", "O -1.947 -1.597 0.885", "O -0.408 -0.089 -0.759", "Ti 1.210 -0.772 -0.720", "O 1.633 -0.278 1.090", "O 2.110 0.657 -1.564", "O -1.632 2.263 -0.293", "F 1.153 -1.921 -2.204", "O 0.880 2.951 -0.830", "O 0.411 -2.594 0.286", "O 3.212 -1.878 -0.539", "O -0.657 0.690 1.915", "H 3.558 -2.079 0.345", "H -2.849 -0.442 -2.051", "H -2.395 -1.808 1.718", "H 2.019 -0.918 1.706", "H -0.567 1.643 2.066", "H -1.980 2.927 0.320", "H -0.686 2.524 -0.500", "H 1.381 2.149 -1.138", "H 0.936 3.587 -1.558", "H 0.280 -3.318 -0.346", "H -0.511 -2.330 0.590", "H -3.203 1.344 2.184", "H 3.269 -2.707 -1.041", "H 3.078 0.649 -1.600", "H 0.266 0.358 1.689"], "saddle 2": ["O 0.439 -0.767 -2.092", "Ti 1.057 0.531 -0.803", "O 0.980 2.195 -2.666", "O 2.881 0.739 -1.210", "O 1.032 -0.495 0.519", "Ti -1.443 -1.873 1.099", "O 0.477 -2.731 1.614", "O -2.464 -3.073 1.569", "O -2.475 -0.567 0.172", "F -1.197 -0.768 2.617", "O 1.133 2.371 0.398", "O -0.836 -2.572 -0.794", "O -0.195 1.774 2.631", "O -0.987 1.277 -0.839", "H 0.148 -0.467 -2.966", "H 0.157 2.169 -3.178", "H 3.529 0.300 -0.639", "H 1.018 -1.950 1.296", "H -1.157 2.106 -0.368", "H -3.316 -0.796 -0.250", "H -0.348 -1.885 -1.378", "H 2.037 2.630 0.634", "H 0.652 2.205 1.262", "H -0.561 0.862 2.600", "H -0.301 -3.381 -0.806", "H 1.686 2.057 -3.317", "H 0.652 -2.833 2.563", "H -1.639 0.594 -0.469", "H -0.958 2.348 2.802"], "the products' complex": ["O 1.871 0.415 -1.547", "Ti 0.063 0.973 -2.666", "O 0.027 2.325 -1.364", "O -1.384 1.495 -3.635", "O -0.571 -0.683 -2.060", "Ti 0.369 0.048 1.976", "O 1.725 0.367 1.054", "O -0.678 -1.223 0.558", "O 0.523 1.184 3.462", "F 0.818 -1.580 2.837", "O 1.230 0.988 -4.097", "O -1.832 -0.340 3.052", "O 0.070 -3.725 1.380", "O -0.893 1.469 0.972", "H 2.263 -0.433 -1.806", "H -0.494 3.116 -1.577", "H -1.499 1.569 -4.595", "H 1.814 0.398 -0.540", "H -0.610 -1.010 -0.413", "H 1.267 1.803 3.495", "H -1.744 -0.548 3.995", "H -0.464 -2.181 0.663", "H 2.185 0.907 -3.944", "H -1.415 -0.988 -2.429", "H -2.275 -1.112 2.667", "H 0.801 -4.138 0.897", "H 0.499 -3.153 2.052", "H -1.128 2.241 1.509", "H -0.537 1.819 0.103"], "saddle 3": ["O -2.311 -1.912 1.208", "Ti -1.968 -0.363 0.265", "O -1.872 0.778 1.745", "O -3.346 0.547 -0.572", "O -0.230 -0.117 -0.303", "Ti 1.359 -1.350 -0.393", "O 0.384 -2.512 -1.575", "O 2.494 -0.570 -1.327", "O 1.629 -0.487 1.571", "F 2.260 -2.754 0.461", "O 0.519 1.896 2.125", "O 2.661 2.048 -1.856", "O -2.063 -1.650 -1.546", "O 0.401 2.208 -0.529", "H -2.719 -2.363 -1.567", "H -2.652 0.985 2.284", "H -3.705 0.189 -1.400", "H 0.752 -2.682 -2.455", "H 0.580 2.395 0.427", "H 1.306 0.422 1.813", "H 2.469 -0.636 2.030", "H 0.657 2.391 2.947", "H -0.421 1.567 2.133", "H 3.434 2.421 -1.405", "H 2.712 1.066 -1.702", "H -2.544 -2.736 0.753", "H -1.154 -2.081 -1.648", "H 0.082 1.053 -0.471", "H 1.286 2.249 -1.011"]}, "run_times": ["search by a learned potential (OrbMol-v2) plus a model of solvation (29 atoms): 713 s on 32 vCPUs (AMD EPYC).", "convergence of saddles, with the descents to their ends, by B3LYP-D4 in C-PCM water, in PySCF, 19 runs (29 atoms): 179 to 2,782 s each on 16 vCPUs (AMD EPYC, Intel Xeon).", "relaxation of the lowest candidates by B3LYP-D4 in C-PCM water, in PySCF, 10 runs (29 atoms): 241 to 892 s each on 16 vCPUs (AMD EPYC, Intel Xeon).", "search by a learned potential (OrbMol-v2) plus a model of solvation, 5 runs (14 to 29 atoms): 142 to 2,276 s each on 16 vCPUs (AMD EPYC, Intel Xeon).", "vibrations by B3LYP-D4 in C-PCM water, in PySCF, 10 runs (29 atoms): 926 to 1,567 s each on 32 vCPUs (AMD EPYC, Intel Xeon).", "def2-TZVPD single points in PySCF, in four functionals in SMD water, and in ωB97M-V also in C-PCM and a vacuum, 23 runs (29 atoms): 814 to 4,413 s each on 8 vCPUs (AMD EPYC, Intel Xeon).", "relaxation of the lowest candidates by B3LYP-D4 in C-PCM water, in PySCF (15 atoms): 377 s on 8 vCPUs (Intel Xeon).", "vibrations by B3LYP-D4 in C-PCM water, in PySCF (15 atoms): 313 s on 16 vCPUs (AMD EPYC).", "relaxation of the lowest candidates by B3LYP-D4 in C-PCM water, in PySCF, 5 runs (2 to 14 atoms): 12 to 163 s each on 4 vCPUs (AMD EPYC).", "vibrations by B3LYP-D4 in C-PCM water, in PySCF, 5 runs (2 to 14 atoms): 7 to 233 s each on 4 vCPUs (AMD EPYC).", "def2-TZVPD single points in PySCF, in four functionals in SMD water, and in ωB97M-V also in C-PCM and a vacuum, 6 runs (2 to 15 atoms): 11 to 500 s each on 4 vCPUs (AMD EPYC).", "search by a learned potential (OrbMol-v2) plus a model of solvation, 3 runs (2 to 9 atoms): 11 to 205 s each on 4 vCPUs (AMD EPYC, Intel Xeon)."]}